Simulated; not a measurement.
{"formula": "VAs2", "space_group": "C2/m", "property": "surface energy and work function", "of": {"face": "(0 0 1)", "termination": "As, with V at 1.75 Å beneath it as cut"}, "method": {"name": "r²SCAN on a slab", "program": "dft", "known_error": "In our r²SCAN tests, work functions were 0.2 eV too low on average and up to 0.7 (37 faces of 16 crystals), and five elements' mean surface energies within 21% of measurement; compounds' are untested."}, "notes": ["The surface stress is rough: in our test on one face of a metal, it went from 0.8 to 1.9 N/m with the mesh and the thickness.", "The cut breaks 20.2 As–As (2.45 to 2.71 Å) and 13.5 V–As (2.57 Å) bonds per nm², for the two new faces together.", "The slab is bare and stoichiometric. A learned potential (PET-OMat) chose its cut and starting positions, from which r²SCAN relaxed it. A reconstruction may have been missed, and no other thickness was tried."], "structure": {"cell": {"a": 9.031, "b": 3.284, "c": 7.473, "beta": 119.94}, "sites": [["V", "4i", 0.1546, 0, 0.1946], ["As", "4i", 0.1475, 0, 0.5345], ["As", "4i", 0.4038, 0, 0.1039]], "relaxed_in": "r²SCAN", "starting_structure": "a calculated one from the Materials Project", "slab": {"atoms": 12, "thickness_A": 13.0, "surface_cell": {"a": 3.28, "b": 4.8, "gamma": 110.0}}}, "values": {"surface_energy_J_per_m2": 1.48, "work_function_eV": 5.07, "tensile_surface_stress_averaged_over_directions_N_per_m": 2.9, "outer_atoms_move_out_from_slab_middle_A": {"As": -0.37}}, "ground_state": {"method": "r²SCAN", "program": "dft", "energy_above_hull_meV_per_atom": 7, "magnetic_order": "none"}, "run_times": {"this_property": ["The learned potential PET-OMat, first guess at the structure, which DFT may not use (6 atoms): 7 s on 4 vCPUs (AMD EPYC).", "The learned potential PET-OMat, screening and relaxations of candidate slabs, 3 runs (at most 112 atoms): from 22 s (1 face) to 1.7 min (13 faces) on 16 vCPUs (Intel Xeon), summing to 2.5 min.", "r²SCAN relaxation in a fixed cell, 3 runs (cell with vacuum): from 17 s (12 atoms, 121 k-points, 5 steps) to 47 s (30 atoms, 55 k-points, 5 steps) on 16 vCPUs (AMD EPYC), summing to 97 s.", "r²SCAN single point, 6 runs: from 16 s (12 atoms, 289 k-points, cell with vacuum) to 60 s (30 atoms, 119 k-points, cell with vacuum) on 16 vCPUs (AMD EPYC), summing to 3.1 min.", "Together these used 1.9 vCPU-hours.", "These runs were for 3 cuts of its faces together."]}}